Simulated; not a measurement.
{"property": "adsorption energy beyond DFT", "adsorbate": "TiCl4", "adsorbate_name": "titanium tetrachloride", "adsorbate_formula": "Cl4Ti", "surface": "bare hexagonal La₂O₃(0001)", "series": ["Adsorption of the compounds MCl4 on bare hexagonal La₂O₃(0001), changing the central atom M", "Adsorption of TiCl4 on bare oxides, changing the oxide", "Adsorption of TiCl4 on hexagonal La₂O₃(0001), changing how the surface is ended"], "definition": "The energy of the slab with one adsorbate, less those of the relaxed clean slab and the free adsorbate, so that a negative one means binding. It has no zero-point, thermal or spin–orbit term.", "slab": "The slab was cut from the bulk crystal, with 2 layers of five planes, of which the lowest is held. Its back is bare and relaxed. Its cell has 54 O and 36 La, and one adsorbate on one side, which is 0.83 per nm².", "structures": "A value beyond DFT is from single points on r²SCAN+rVV10's lattice and structures, and not at its own minimum. The structure with the adsorbate is the lowest found in which it stays whole, from poses that learned potentials proposed. Its Ti is bonded to 1 O of the surface; 1 of its Cl is bonded to 2 La of the surface; 2 of its Cl are each bonded to 1 La of the surface. Within the slab 1 La–O bond formed.", "methods": {"RPA": "Exact exchange and the RPA's correlation on PBEsol's orbitals, with PAW, cutoffs of 570 eV for the orbitals and 200 eV for the response, and the DFT code's own corrections for that cutoff and for the mesh. It takes the whole slab, without spin, in a cell 24 Å high, with the Γ point, and the free adsorbate in a box. rSE adds renormalised single excitations.", "the functionals": "Plane-wave PAW DFT, with a dipole correction and Gaussian smearing of 0.01 eV, extrapolated to none. r²SCAN+rVV10 relaxed the slabs at a cutoff of 570 eV with the Γ point. rev-vdW-DF2, RPBE-D3, HSE06-D3 and ωB97M-V are self-consistent single points on those structures, at 510 eV (570 for ωB97M-V). D3 is the dftd3 library's, with zero damping for RPBE and Becke–Johnson damping for HSE06. The free adsorbate is in a box, at Γ. The DFT code's cutoffs are the middle of a smooth edge, and its single points have its search for lower electronic states. The slab's runs have no spin, and that with the adsorbate was tested for a magnetic state."}, "known_errors": {"beyond DFT": "This sort of face and adsorbate is unchecked against measurements. Against 13 measured energies of small molecules on bare TiO₂, RPA+rSE erred by 0.23 eV (29%) on average, nearly all by binding too strongly, which missed our marks; RPA erred by 0.06 eV (8%) on average, which met our marks; r²SCAN+rVV10 erred by 0.14 eV (18%) in the same cases. rSE can overshoot in bonds to a metal with an empty d shell. In 76 adsorptions on covalent faces, mostly weak ones (with a median of 0.4 eV), correcting a cluster to CCSD(T) moved RPA+rSE by 0.03 eV (6%) on average, and the RPA alone lay 0.09 eV (17%) from the result. In tests of convergence alone, a finer mesh or a higher response cutoff moved the RPA by 0.01 eV (1%) on average.", "the functionals": "Against 25 measured energies of small molecules on bare MgO, TiO₂ and ZnO, r²SCAN+rVV10 passed our check. It missed them by 0.12 eV on average (20% of their mean), always binding too strongly, and changes between like cases by 0.08 eV (23%). The other methods' errors in the energies were 9% in rev-vdW-DF2, 17% in RPBE-D3, 24% in HSE06-D3 and 19% in ωB97M-V. None of those adsorbates had Cl or Ti, so this case counts as unchecked. In 76 adsorptions of molecules on silicon and, less often, its oxide and nitride, mostly weak ones, the mean differences from our values corrected to CCSD(T) were 8% (0.05 eV) for r²SCAN+rVV10, 10% for rev-vdW-DF2, 12% for ωB97M-V, 15% for RPBE-D3 and 17% for HSE06-D3. In 70 random cases, two searches that were at least as thorough as this one differed by over 0.05 eV in five (by up to 1.2 eV, or about 50%), and in a sixth only one of them found a minimum with the molecule whole. So a lower structure is missed in a few per cent or more. In 25 cases, 1.3 to 2 times the area moved the energy by 0.02 eV on average (1%), and 0.19 at most. In 27 cases on nine crystalline faces, a slab half as thick again moved it by 0.01 eV on average (1%) and 0.08 at most, but on rutile TiO₂(110) the thickness moved it by up to 0.3 eV (12%)."}, "adsorption_energy_eV": {"RPA+rSE": -2.53, "RPA": -2.63, "r²SCAN+rVV10": -2.82, "rev-vdW-DF2": -2.34, "RPBE-D3": -2.09, "HSE06-D3": -3.36, "ωB97M-V": -2.93}, "agreement": "All the methods agree on the sign.", "parts_of_RPA+rSE_eV": {"without_correlation": -1.58, "RPA_correlation": -1.05, "single_excitations": 0.1}, "structure": {"about": "In Å, from the slab's nearest atom, with z along the outward normal.", "cell_ang": [[11.786, 0.0, 0.0], [-5.893, 10.207, 0.0], [0.0, 0.0, 31.0]], "adsorbate": ["Ti -0.15 0.06 1.72", "Cl -0.95 -1.95 2.40", "Cl 0.23 2.27 2.20", "Cl 2.02 -0.56 2.14", "Cl -2.54 0.68 1.43"], "nearest_atoms_of_the_slab": ["O 0.00 0.00 0.00", "O -4.01 0.06 -1.22", "La -2.04 -1.16 -1.06", "La 2.07 -1.10 -0.97", "La -0.03 2.45 -0.97", "La -3.90 2.41 -0.95", "O 3.99 0.05 -0.43", "O -2.00 -3.36 -0.45", "O -1.98 3.55 -0.42", "O 1.99 3.47 -0.56", "O 1.94 -3.35 -0.48"]}, "run_times": ["the RPA on PBEsol's orbitals, in the DFT code (95 atoms): 64 s on one H100.", "the RPA on PBEsol's orbitals, in the DFT code (90 atoms): 57 s on one H200.", "the RPA on PBEsol's orbitals, for the free adsorbate, in the DFT code (5 atoms): 21 s on one H200."]}